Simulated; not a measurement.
{"formula": "Nb5Mo4Ir", "space_group": "P4/mmm", "property": "optical response and colour of a metal", "method": {"name": "r²SCAN", "program": "dft", "known_error": "In our tests on 21 metals, its reflectance near 633 nm missed the measured one by 4 percentage points in the median, but by 19 to 28 in copper, TiN and AuAl₂, and in an earlier test by 38 in VN."}, "notes": ["The spectrum is that of independent particles, without local fields or spin–orbit coupling. The free electrons' damping isn't calculated, but taken as 0.1 eV. The transitions between bands are smeared by 0.1 eV, and their lifetimes, which would smooth peaks and dips, are left out.", "A reflectance is a flat surface's at normal incidence, and the colour is that of its mirror reflection in daylight. They and ε are means over polarisations. The film is free-standing and has that mean ε, and the sunlight is AM1.5G. The sphere is far smaller than the wavelength, and a value for a range is a mean over photon energy.", "The lowest plasmon is taken as the first energy at which ε₁ rises through zero with an ε₂ under 2, or under 5 if that zero is sharp. The strongest peak of energy loss can lie far higher. Over 8 eV ε₁ often grazes zero, so the plasmon can be many eV wide, and another zero could have counted. Its energy hasn't been tested against measurement."], "structure": {"cell": {"a": 3.224, "c": 15.991}, "sites": [["Nb", "1a", 0, 0, 0], ["Nb", "2g", 0, 0, 0.2017], ["Nb", "2g", 0, 0, 0.3993], ["Mo", "2h", 0.5, 0.5, 0.1003], ["Mo", "2h", 0.5, 0.5, 0.3029], ["Ir", "1d", 0.5, 0.5, 0.5]], "relaxed_in": "r²SCAN", "starting_structure": "a calculated one from the Alexandria database"}, "values": {"unscreened_plasma_energy_of_free_electrons_eV": 4.97, "least_unscreened_plasma_energy_over_polarisations_eV": 4.18, "polarisation_of_plasmon_and_onset": "across c", "lowest_plasmon_eV": 11.21, "interband_onset_eV": null, "reflectance_percent": {"450 nm": 55, "550 nm": 60, "633 nm": 65, "650 nm": 66}, "permittivity_at_633_nm": {"ε1": -8.4, "ε2": 27}, "interband_ε2": {"0.5 eV": 154, "0.75 eV": 77, "1 eV": 60, "1.25 eV": 48, "1.5 eV": 41, "2 eV": 26, "3 eV": 20, "5 eV": 20}, "plasmonic_quality_−ε1/ε2_at_633_nm": 0.31, "colour_CIELAB": {"L*": 82, "a*": 2, "b*": 5, "C*": 5}, "sunlight_absorbed_by_an_opaque_piece_percent": 33, "daylight_through_a_10_nm_film_percent": 17, "width_of_hyperbolic_range_eV": 0.0, "absorption_of_a_small_sphere_in_water_um2_per_um3": {"400 to 700 nm": 11, "700 to 1350 nm": 3.1}, "mean_interband_ε2_from_800_to_2500_nm": 68}, "ground_state": {"method": "r²SCAN", "program": "dft", "energy_above_hull_meV_per_atom": 57, "magnetic_order": "none"}, "notes_on_the_results": {"notes": ["The free electrons' plasma energy is 4.97 eV (5.3 across c and 4.2 along c). The plasmon is given for light polarised across c, where the crystal conducts best. That polarisation's ε₁ first rises through zero at 3.07 eV, but with an ε₂ of 20 that is too damped to count as a plasmon. The lowest zero that is sharp, or has little loss, is the plasmon at 11.21 eV.", "For light polarised across c, the ε₂ of the transitions between bands is already over 1 at 0.3 eV, the lowest energy that is looked at, so no onset is given. A clear window, in which it stays under 1 just above the plasmon, is looked for only where the plasmon lies under 5 eV.", "The absorption of a small sphere of it in water has no strong, clear peak between 0.5 and 5 eV, but rises to 26 μm² per μm³ by 5 eV. The sphere's plasmon needs ε₁ near −3.5 and a small ε₂.", "From 3.75 eV to 4.08 eV, ε₁ is negative for one polarisation and positive for another, and that is the widest of several such stretches. But to count as hyperbolic it has to be larger in size than ε₂ in both, and no such range is 0.05 eV wide. Within that stretch it comes nearest at 3.85 eV, where ε is −1.5 + 23i across c and 1.5 + 22i along c."]}, "run_times": {"this_property": ["r²SCAN single point with independent-particle optics (10 atoms, 392 k-points, 171 bands, k·p interpolation between the k-points): 2.7 min on 4 vCPUs (AMD EPYC)."]}}